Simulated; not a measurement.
{"formula": "V3MoO6", "space_group": "R3", "property": "piezoelectric response", "method": {"name": "PBEsol+U (U = 4.38 eV on Mo and 2.4 eV on V), from the Berry phases and stresses of strained cells, the Born charges and the vibrations at Γ, at 0 K, in its magnetic order", "program": "our DFT code", "known_error": "In our tests of r²SCAN on three crystals like wurtzite, d₃₃ was 2 to 20% from the measured one, and a soft crystal's coefficients, or those whose electrons' and atoms' parts largely cancel, can be much further off; none of those tests was in PBEsol+U."}, "notes": ["The coefficients are the independent ones of one domain, in Voigt's notation, with x along a and y in the plane of a and b. e is for a held strain, and d for a free crystal.", "The remaining notes are on the crystal's structure and ground state.", "The gap in r²SCAN+U may be too narrow, but a U on Mo or W can also open a gap in a crystal that is really a metal.", "r²SCAN+U can choose the wrong magnetic order, or give one to a crystal that really has none.", "In r²SCAN+U, our DFT code puts Mo₂O₃, of which our lists have no measured sample, 0.2 eV per Mo below a mixture of Mo and MoO₂, while VASP, whose U acts on differently defined d orbitals, puts it 0.1 above. So the energy of a reaction in which trivalent Mo changes its valence is unsure by a few tenths of an eV per Mo, which can bear on the energy above the hull."], "values": {"largest_longitudinal_e_C_per_m2": 0.48, "largest_longitudinal_d_pC_per_N": 1.4, "largest_shear_d_pC_per_N": 19.4, "size_of_hydrostatic_d_pC_per_N": 1.9, "largest_longitudinal_g_mV_m_per_N": 8.8, "largest_thickness_coupling_k2_percent": 0.5, "largest_shear_thickness_coupling_k2_percent": 2.2, "largest_clamped_film_e31f_C_per_m2": 0.95, "largest_harvesting_figure_GPa": 6.0, "e_C_per_m2": {"e11": 0.21, "e14": -0.71, "e15": -0.07, "e22": -0.11, "e31": -0.38, "e33": -0.48}, "d_pC_per_N": {"d11": 0.3, "d14": -19.4, "d15": -2.1, "d22": 0.0, "d31": -0.5, "d33": -1.0}, "elastic_constants_GPa": {"C11": 308, "C12": 150, "C13": 170, "C33": 321, "C44": 36.2, "C14": -8.7, "C15": 5.0}}, "structure": {"cell": {"a": 5.098, "c": 14.123}, "sites": [["V", "3a", 0, 0, 0], ["V", "3a", 0, 0, 0.1992], ["V", "3a", 0, 0, 0.5005], ["Mo", "3a", 0, 0, 0.6973], ["O", "9b", 0.0048, 0.687, 0.5975], ["O", "9b", 0.0143, 0.3066, 0.1011]], "relaxed_in": "r²SCAN+U (U = 1 eV on V and 2.7 eV on Mo)", "starting_structure": "a calculated one from the Materials Project"}, "ground_state": {"method": "r²SCAN+U", "program": "our DFT code", "energy_above_hull_meV_per_atom": 13, "magnetic_order": "antiferromagnetic"}, "notes_on_the_results": {"notes": ["Perturbation theory here doesn't take r²SCAN+U with spin, so the crystal was relaxed again in PBEsol+U, with a U of 4.38 eV on Mo and 2.4 eV on V. These results are for that crystal, and the structure that is given is the one from which it began. The new cell is 0.9% smaller, and its gap on the k-mesh is 0.84 eV. Part of any difference from a crystal whose values are in another functional is then the functional's.", "The longitudinal e is largest in size along c, at −0.48 C/m². Of that, −0.31 comes from the electrons with the atoms held, and −0.17 from the atoms' shifts, to which the vibration at 504 cm⁻¹ (88% O, by kinetic energy) gives −0.30.", "A plate's most nearly longitudinal thickness vibration has a coupling k² of up to 0.5%, with the plate's normal along (x, y, z) = (0.27, 0.63, 0.73). Along it, the static permittivity with the cell held is 16.8, and the stiffness against stretching is 277 GPa. A shear thickness vibration's k² is up to 2.2%, with the normal along (x, y, z) = (0.65, 0.46, 0.60).", "In a film that its substrate holds in the plane, the transverse coefficient e₃₁,f, which is the charge on its faces for a stretch in the plane, is up to 0.95 C/m² in size, with the film's normal along (x, y, z) = (0.38, 0.93, 0.00). The harvesting figure e₃₁,f²/ε is up to 6.0 GPa, with the normal along (x, y, z) = (0.38, 0.93, 0.00), where the film's relative permittivity is 17.2.", "In size, the largest longitudinal d is 1.4 pC/N, along (x, y, z) = (−0.74, 0.00, 0.67). The largest voltage coefficient g of a plate with electrodes on its faces, which is d over the free crystal's permittivity, both along its normal, is 8.8 mV m/N, along (x, y, z) = (−0.71, 0.00, 0.70). The largest shear coefficient of any cut is 19.4 pC/N in size, with the field along any direction 89° from c, and the shear in the plane normal to the field. The hydrostatic coefficient, which is the polarisation that an equal pressure on all sides gives, is 1.9 pC/N in size. For a field along the polar axis, in whichever sense gives the larger result, the least of the three principal strain coefficients is 0.5 pC/N. That is no further from zero than its error of 0.8 pC/N, so its sign isn't settled."]}, "run_times": {"this_property": ["Our DFT code, PBEsol+U single point, 4 runs (20 atoms, spin-polarised): from 4 s (32 k-points, light settings) to 10 s (49 k-points) on 4 vCPUs (AMD EPYC), summing to 28 s.", "Our DFT code, PBEsol+U single point, 2 runs (20 atoms, spin-polarised): 37 s (256 k-points) and 56 s (242 k-points) on 16 vCPUs.", "Our DFT code, PBEsol+U search for the lowest filling of the orbitals, 2 runs (20 atoms, 16 k-points, spin-polarised, light settings): 3 to 35 s each on 4 vCPUs (AMD EPYC).", "Our DFT code, PBEsol+U relaxation (20 atoms, 100 k-points, spin-polarised, 7 steps): 2.2 min on 16 vCPUs (AMD EPYC).", "Our DFT code, PBEsol+U single point with band energies, 3 runs (20 atoms, 242 k-points, spin-polarised): from 58 s (bands at 26 k-points) to 1.9 min (bands at 119 k-points) on 16 vCPUs, summing to 4.1 min.", "Our DFT code, PBEsol+U DFPT Γ-point phonons, permittivity and Born charges with their ground state (20 atoms, 108 k-points, 144-point k-mesh for the field's response in a reduced basis, spin-polarised): 72 min on 16 vCPUs (AMD EPYC).", "Our DFT code, PBEsol+U single point with Berry-phase polarisation, 5 runs (20 atoms, 9×9×9 k-mesh, spin-polarised): 2.5 to 11 min each on 32 vCPUs, summing to 34 min.", "Together these used 39 vCPU-hours."]}}